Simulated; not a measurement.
{"formula": "Sr2CeTa2N6", "space_group": "I4/mmm", "property": "effective masses", "method": {"name": "r²SCAN without spin–orbit coupling or phonons, as the bare bands' conductivity masses, averaged over each edge's carriers at 300 K", "program": "The DFT code and BoltzTraP2 26.3.1"}, "notes": ["A carrier's mass is the harmonic mean over directions.", "The distance to the next band is the least at one k-point, among the states within 0.1 eV of the edge.", "Values are capped at 50 mₑ. A heavier mass is only rough, and the interpolation's noise can make it far too light.", "Coordinates of k are in the reciprocal axes of the conventional cell.", "The remaining notes are on the crystal's structure and ground state.", "The gap in r²SCAN is typically 20 to 30% too narrow, by our tests."], "caution": "Some of these results are doubtful; see the notes after them.", "structure": {"cell": {"a": 3.981, "c": 20.696}, "sites": [["Sr", "4e", 0, 0, 0.1866], ["Ce", "2a", 0, 0, 0], ["Ta", "4e", 0, 0, 0.4022], ["N", "4e", 0, 0, 0.3115], ["N", "8g", 0, 0.5, 0.0718]], "relaxed_in": "r²SCAN", "starting_structure": "a calculated one, made by putting other elements into a structure from the Materials Project or the Crystallography Open Database and relaxing it with the learned potential PET-OMat"}, "values": {"electron_mass_mₑ": 3.1, "electron_masses_by_direction_mₑ": {"in the ab plane": 2.0, "along c": "over 50"}, "electron_density_of_states_mass_mₑ": 8.1, "effective_density_of_conduction_states_at_300_K_per_cm3": 5.8e+20, "conduction_bottom_at": "zone-boundary point k = (0.5, 0, 0.5)", "distance_to_the_next_conduction_band_eV": 0.18, "hole_mass_mₑ": 1.1, "hole_masses_by_direction_mₑ": {"in the ab plane": 0.81, "along c": 5.8}, "hole_density_of_states_mass_mₑ": 3.8, "effective_density_of_valence_states_at_300_K_per_cm3": 1.8e+20, "valence_top_at": "near k = (0.33, 0.33, 0)", "distance_to_the_next_valence_band_eV": 0.34}, "ground_state": {"method": "r²SCAN", "program": "dft", "energy_above_hull_meV_per_atom": 0, "magnetic_order": "none"}, "notes_on_the_results": {"notes": ["Electrons, whose edge lies at the zone-boundary point k = (0.5, 0, 0.5): 2.05 mₑ in the ab plane and 120 along c, with a harmonic mean of 3.05. Their density-of-states mass, with all bands and valleys, is 8.07 mₑ. At the edge's own wavevector, the next band lies 0.31 eV higher. Among the states within 0.1 eV of the edge, that vertical distance falls to about 0.18 eV.", "HSE06 puts the conduction bottom at zone-boundary point k = (0.5, 0.5, 0.5), so the electrons' masses may differ from these.", "The conduction band may be cerium's 4f, which r²SCAN misplaces."], "on_the_method": {"known_error": "We have no test on bands as narrow as its electrons', whose masses depend strongly on the functional, and whose real carriers often hop as small polarons."}}, "run_times": {"this_property": ["r²SCAN single point with band energies, 3 runs (11 atoms, 64 k-points): from 10 s (bands at 1 k-point) to 15 s (bands at 68 k-points) on 4 vCPUs (Intel Xeon), summing to 38 s.", "r²SCAN single point with band energies, 4 runs (11 atoms, 64 k-points): from 6 s (bands at 240 k-points) to 13 s (bands at 320 k-points) on 16 vCPUs, summing to 41 s.", "BoltzTraP2, band interpolation and Boltzmann transport (11 atoms, 10 bands, 565 irreducible k-points): 25 s on 4 vCPUs (AMD EPYC).", "Together these used 15 vCPU-minutes."]}}